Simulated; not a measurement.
{"formula": "C5H4CoNO3P", "space_group": "P2_1/c", "property": "relaxed structure and formation energy", "method": {"name": "r²SCAN+rVV10", "program": "dft", "known_error": "On molecular and organic crystals with hydrogen in our tests, none with a Hubbard U, it put 14 formation energies 0.1 eV per atom below their measured enthalpies, and made volumes 5% too small, on average. Its competing phases and elements may have used any of our builds. Put on one zero, their energies agreed within 0.13 meV per atom in nine of ten, but about one magnetic run in fifty ended in another state."}, "notes": ["The hull is built from a list of measured and predicted phases of these elements, in the same method. Most of those were relaxed by a learned potential and then loosely by DFT, which in a few left the potential's cell as it was.", "In our tests the cohesive energies of 22 transition metals missed by 0.4 eV per atom on average, and a compound carries its elements' errors in proportion.", "The formation energy leaves out zero-point energy, which matters with so much hydrogen.", "An organic compound can lie far above the hull and still keep, since its bonds change only over high barriers.", "The groups are judged by their atoms' distances, and leave out bonds to metals.", "A label such as H1 counts that element's sites, in the structure's order.", "Our list of phases has no other structure of this formula, so none was compared.", "Without a U, the gap in r²SCAN+rVV10 of a compound with moments on an open d shell can be several times too narrow.", "r²SCAN+rVV10 can choose the wrong magnetic order, or give one to a crystal that really has none."], "caution": "Some of these results are doubtful; see the notes after them.", "structure": {"cell": {"a": 5.095, "b": 14.837, "c": 9.504, "beta": 118.65}, "sites": [["N", "4e", 0.2211, 0.1019, 0.1509], ["H", "4e", 0.0263, 0.5533, 0.0895], ["H", "4e", -0.0025, 0.1769, 0.2441], ["H", "4e", 0.1684, 0.6, 0.8928], ["H", "4e", 0.434, 0.0174, 0.0675], ["Co", "4e", 0.2125, 0.2031, 0.0084], ["C", "4e", 0.0763, 0.041, 0.3357], ["C", "4e", 0.0932, 0.1115, 0.2448], ["C", "4e", 0.1885, 0.5428, 0.8272], ["C", "4e", 0.3218, 0.5534, 0.7294], ["C", "4e", 0.3342, 0.0212, 0.1451], ["P", "4e", 0.4553, 0.6626, 0.7066], ["O", "4e", 0.1935, 0.7277, 0.6586], ["O", "4e", 0.2854, 0.1875, 0.6299], ["O", "4e", 0.4523, 0.1504, 0.9229]], "relaxed_in": "r²SCAN+rVV10", "before_relaxation": {"source": "a measured one from the Crystallography Open Database", "space_group": "P2_1/c", "cell": {"a": 5.151, "b": 15.024, "c": 9.578, "beta": 117.19}, "sites": [["N", "4e", 0.2264, 0.0996, 0.1544], ["H", "4e", 0.0038, 0.5489, 0.096], ["H", "4e", 0.0324, 0.165, 0.258], ["H", "4e", 0.1637, 0.5914, 0.8821], ["H", "4e", 0.4156, 0.012, 0.079], ["Co", "4e", 0.2313, 0.2028, 0.0156], ["C", "4e", 0.0798, 0.0398, 0.3372], ["C", "4e", 0.1039, 0.1094, 0.25], ["C", "4e", 0.1809, 0.5438, 0.8249], ["C", "4e", 0.3092, 0.5556, 0.7251], ["C", "4e", 0.3277, 0.0186, 0.1443], ["P", "4e", 0.4301, 0.6644, 0.6969], ["O", "4e", 0.1677, 0.7259, 0.6448], ["O", "4e", 0.3271, 0.1917, 0.6446], ["O", "4e", 0.4686, 0.1511, 0.9277]]}}, "values": {"formation_energy_eV_per_atom": -0.606, "energy_above_hull_meV_per_atom": 198, "cohesive_energy_eV_per_atom": 5.26, "band_gap_eV": 1.78, "gap_is_direct": false, "least_direct_gap_eV": 1.8, "density_g_per_cm3": 2.28, "volume_Å3_per_atom": 10.51, "magnetic_order": "ferrimagnetic", "kind_of_order_is_decided_in_this_method": false, "net_moment_μB_per_formula_unit": 1.5, "covalent_groups_of_non_metals_per_formula_unit": {"C5H4NO3P": 1}, "dimensions_of_bonding": 3, "is_polar": false, "nearest_neighbours_Å": {"H–C": 1.08, "N–C": 1.34, "C–C": 1.39, "P–O": 1.52, "Co–O": 1.92}, "neighbours": {"N": "2 C at 1.34 Å (119° apart) and 1 Co at 2.01 Å", "H1, H2, H3 and H4": "1 C at 1.08 to 1.09 Å", "Co": "3 O (1 at 1.92, 1 at 1.93 and 1 at 1.95 Å) and 1 N at 2.01 Å [CoO₃N tetrahedron, angles 99 to 128°]", "C1 and C3": "1 H at 1.08 to 1.09 Å and 2 C at 1.39 to 1.40 Å (C–C–C 119°)", "C2 and C5": "1 H at 1.08 Å, 1 N at 1.34 Å and 1 C at 1.39 Å (N–C–C 122 to 123°)", "C4": "2 C at 1.39 and 1.40 Å (118° apart) and 1 P at 1.81 Å", "P": "3 O (1 at 1.52 and 2 at 1.53 Å) and 1 C at 1.81 Å", "O1, O2 and O3": "1 P at 1.52 to 1.53 Å and 1 Co at 1.92 to 1.95 Å (P–O–Co 124 to 143°)"}, "lowest_mixture_of_other_formulas": [{"formula": "(NH4)4P2O7", "space_group": "C2/c", "share_of_atoms": 0.483, "formation_energy_eV_per_atom": -1.087, "structure_is_from": "the Materials Project"}, {"formula": "C", "share_of_atoms": 0.333}, {"formula": "Co2P2O7", "space_group": "P2_1/c", "share_of_atoms": 0.131, "formation_energy_eV_per_atom": -2.029, "structure_is_from": "the Materials Project"}, {"formula": "Co2P", "space_group": "Fm-3m", "share_of_atoms": 0.029, "formation_energy_eV_per_atom": -0.465, "structure_is_by_analogy": true}, {"formula": "Co", "share_of_atoms": 0.024}], "energy_above_that_mixture_meV_per_atom": 198}, "measured": ["Measured at 173 K: a = 5.151 Å, b = 15.024 Å, c = 9.578 Å and β = 117.19° (Wasson and LaDuca, Acta Crystallographica E, 2007; COD 2212392). The relaxed volume is 4.4% smaller. In the measured cell, the relaxed fractional coordinates put every atom within 0.25 Å of its measured place.", "Measured: volume 10.99 Å³/atom (173 K, diffraction)."], "notes_on_the_results": {"notes": ["DFT reaches this structure both by itself and after a learned potential has taken the relaxation's first steps. No distortion of lower symmetry was looked for, except any that an order of spins or orbitals brings, so the crystal may be unstable against one.", "Through its 1 N and 3 O, Co shares corners with 3 P. Through its 3 O, P shares corners with 3 Co. That count leaves out C.", "The formation energy is relative to N₂ molecules, H₂ molecules, ferromagnetic fcc Co (lower in r²SCAN+rVV10 than its usual form), graphite, black P (measured enthalpies usually start from red P or else from white P, which lies higher) and O₂ molecules.", "The Co₂P in the mixture lies 40 meV per atom below a measured form, which is in space group Pnma (COD 9009202).", "The relaxed crystal is itself among the listed phases, and the Materials Project or the COD lists a sample in its space group.", "The magnetic order is undecided, since the lowest states are too close to rank with confidence.", "The gap depends on the order: in r²SCAN+rVV10 and on the same k-points, another state, with opposed spins and no net moment, has a gap that is 0.19 eV wider.", "The band gap is indirect, from the zone-boundary point k = (0, 0.5, 0) to the zone-boundary point k = (0, 0, 0.5). Both edges of the gap belong to the minority spin. The least direct gap within one spin lies at Γ. Here k is in the reciprocal axes of the conventional cell."]}, "run_times": {"relaxation_and_ground_state": ["The learned potential PET-OMat, first guess at the structure, which DFT may not use (60 atoms): 40 s on 4 vCPUs (AMD EPYC).", "r²SCAN+rVV10 single point, 20 runs: from 11 s (60 atoms, 16 k-points, light settings) to 1.9 min (60 atoms, 80 k-points, spin-polarised) on 16 vCPUs (AMD EPYC), summing to 10 min.", "r²SCAN+rVV10 relaxation, 2 runs (60 atoms, spin-polarised): 36 s (12 k-points, 8 steps) and 48 s (16 k-points, 9 steps) on 16 vCPUs (AMD EPYC).", "r²SCAN+rVV10 single point with band energies, 3 runs (60 atoms, 80 k-points, spin-polarised): from 2.1 min (bands at 21 k-points) to 4.8 min (bands at 132 k-points) on 16 vCPUs (AMD EPYC), summing to 11 min.", "Together these used 5.9 vCPU-hours."]}}